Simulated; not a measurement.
{"formula": "Rb2WO4", "space_group": "C2/m", "property": "point defect", "of": {"defect": "Ta on W's site"}, "method": {"name": "r²SCAN supercell at one k-point, searched from several starting structures in PBEsol, relaxed in VASP, given its energies by single points in our DFT code, corrected for its size, and set against HSE06's band edges", "program": "VASP 6.6.1 for the supercells' structures, with our DFT code for their energies, our DFT code for the band edges and the permittivity, and pydefect 0.10.1 for the correction", "known_error": "Twenty-four acceptors' levels were 0.26 eV from measured ones on average, and mostly too deep, and localised holes were up to 0.8 eV too deep; formation energies were 0.5 eV off for Schottky and Frenkel pairs, nearly all in halides, and a like calculation of neutral oxygen vacancies was 0.8 eV off. All those tests but the oxygen vacancies' had VASP's energies for the supercells, and not our DFT code's. The cells weren't relaxed again in our DFT code, which would usually change the energies only slightly. A capture's relaxation and emission peak are more sensitive to that."}, "notes": ["Charges from +3 to −1 were calculated, in a supercell of 56 atoms whose images lie 10.1 Å apart. There, at one mean-value k-point, away from Γ, VASP relaxed 20 defect structures with PBEsol, and then, with r²SCAN, the best at each charge that the defect held. A relaxation stops, often at its first step in the second functional, once it is predicted to gain under 4 meV more in the first or 8 meV in the second, and that gain is counted. One that runs out of steps may have up to 50 meV left. The size correction (after Kumagai and Oba) uses a static permittivity of 5.0 to 8.0 by axis.", "Where Ta has a partly filled d or f shell, its levels are less sure, since r²SCAN misplaces such a shell.", "Spin–orbit coupling is left out, though it is strong in the 5d shell of Ta, so any level or spin that involves that shell is less sure.", "The remaining notes are on the crystal's structure and ground state.", "In a wide-gap oxide of Ti, V, Nb, Ta, Mo or W, the gap in r²SCAN is typically 0 to 15% below the measured edge of absorption, by our tests."], "values": {"host_band_gap_eV": 6.17, "stable_charges": [1, 0, -1], "further_charges_may_be_stable": true, "transition_levels": [{"charges": "+1/0", "above_valence_band_eV": null, "below_conduction_band_eV": null}, {"charges": "0/-1", "above_valence_band_eV": 2.5, "below_conduction_band_eV": 3.67, "kind": "hole localised at the defect"}], "formation_energy_with_fermi_level_at_valence_band_top_eV": {"+1": null, "0": 1.44, "-1": 3.94}, "formation_energy_with_fermi_level_in_mid_gap_eV": 0.85, "growth_for_these_energies": {"favours_the_defect": "most", "chemical_potentials_from_elements_at_0_K_eV": {"Ta": -9.1, "W": -8.26}, "in_equilibrium_with": ["O₂ gas at 1000 K and 1 bar", "solid Rb₃TaO₄ from Alexandria", "solid Rb₈Ta₆O₁₉ from the Materials Project"]}, "unpaired_electrons": {"+1": null, "0": 1, "-1": 0}, "capture_of_a_carrier": {"charge_before": 0, "captures": "electron", "zero_phonon_line_eV": 3.67, "relaxation_energy_eV": 0.92, "mean_phonon_energy_meV": 46, "huang_rhys_factor": 20.0, "classical_barrier_to_nonradiative_capture_eV": 2.05, "emission_peak_if_radiative_eV": 2.75, "emission_width_at_300_K_eV": 0.58}}, "structure": {"cell": {"a": 12.874, "b": 6.27, "c": 7.874, "beta": 115.82}, "sites": [["Rb", "4i", 0.0104, 0, 0.2368], ["Rb", "4i", 0.3444, 0, 0.2553], ["W", "4i", 0.3257, 0, 0.7774], ["O", "4i", 0.1746, 0, 0.6258], ["O", "4i", 0.4097, 0, 0.6472], ["O", "8j", 0.1421, 0.2681, 0.0782]], "relaxed_in": "r²SCAN", "starting_structure": "a measured one from the Crystallography Open Database"}, "ground_state": {"method": "r²SCAN", "program": "our DFT code", "energy_above_hull_meV_per_atom": 0, "magnetic_order": "none"}, "notes_on_the_results": {"notes": ["Aligned by the mean electrostatic potential, HSE06's valence-band top lies 0.71 eV below r²SCAN's, and its conduction-band bottom 0.23 eV above r²SCAN's, whose gap is 5.24 eV with the supercell's settings. These values leave out spin–orbit coupling, which hardly changes the ground state's gap. Unless it is said below, a deep level stays put while those edges move, so its depth changes by that edge's shift.", "The formation energies and levels are from single points in our DFT code with r²SCAN, at the same k-point, on the structures that VASP relaxed: the perfect cell's and the defect's at charges of +2, +1, 0 and −1, and also as the trapped hole distorts it. The elements' energies are our DFT code's too, as the chemical potentials are. The structures, the spins, the orbitals that decide which states count and the relaxation that follows a capture are VASP's. So are r²SCAN's own gap and band edges above, and the energy by which the perfect crystal traps a carrier, which therefore compares only roughly with the energies here. Any other structure's energy is VASP's, plus the two codes' difference at the nearest of those charges.", "The level (+1/0) isn't settled, since if the localised hole comes out too deep, it comes out too near the valence band. At the level (0/−1) the hole is localised on a pair of O that were 3.00 Å apart. Its energy is taken from the orbital that it empties, in the distorted cell with that orbital filled, since r²SCAN would spread it out, and moves with the valence-band top from r²SCAN to HSE06.", "At a charge of −1, it has 4 O at 1.86 Å, where W had 4 O at 1.78 Å. At a charge of +1, it has 5 O at 1.80 to 2.05 Å, where W had 4 O at 1.78 Å, and lies 0.9 Å off the site, and 2 O atoms have moved 1.1 to 1.3 Å off their sites, and two O have formed a bond of 1.52 Å. At a charge of +2, with one unpaired electron and 85% of the atoms' spin on two O, it has 5 O at 1.78 to 2.14 Å, where W had 4 O at 1.78 Å, and lies 0.9 Å off the site, and 2 O atoms have moved 1.2 to 1.3 Å off their sites, and two O have formed a bond of 1.38 Å. At a charge of 0 the defect has the localised hole. It is shared by two O, which close from 3.00 to 2.81 Å and hold 50% and 38% of its orbital.", "At a charge of 0 the defect can capture an electron from the conduction-band bottom, which frees 3.67 eV. The atoms then move, by 4.5 amu^½ Å in mass-weighted distance, and give 0.92 eV to phonons, so the emission peaks at 2.75 eV. Of that relaxation, 0.42 eV is the correction for the cell's size, mostly for the ions' polarisation beyond it. The motion and its forces are only those within the cell. By the forces that set off that motion, the phonons' mean energy is 46 meV, and so the Huang–Rhys factor is 20. That makes the band 0.49 eV wide at half its height in the cold, and 0.58 eV at 300 K. The two states' parabolas cross 2.0 eV up, which is the classical barrier to capture without light. Any error in HSE06's gap passes into these energies. Stiff modes rule the phonons' mean energy, so the Huang–Rhys factor is a lower bound. This isn't the light of a transition within Ta's own d or f shells, which wasn't calculated. The electron is taken from its band's edge, though by this method it first traps itself in this crystal, by 0.80 eV, which would lower the zero-phonon line by as much. In our tests in GaN, this method's emission peaks were 0.15 to 0.9 eV too low.", "At a charge of +2 the last hole lies on the host, is repelled by the defect, and is bound by less than the valence-band top moves from r²SCAN to HSE06, so that charge isn't counted. By this method a hole also traps itself in the perfect crystal, by 0.66 eV, so no more than the rest of its depth binds it to the defect. Whether a charge more positive than +1 is stable isn't known, since that turns on an energy that this method can't give.", "O₂ is taken as no richer than at 1000 K and 1 bar, and all else is at 0 K. With the Fermi level less than 2.24 eV below the conduction-band bottom its energy is below zero, so it would form until it had pushed the Fermi level back.", "The charge 0 may not be stable, since its hole moves with a band edge that may lie far beyond HSE06's. This Ta has no valence electron left to give once the defect's charge is −1, so at +1 the further holes are on the host's atoms. Only the nearest neighbours are listed, so longer bonds may be left out. In such a compound of W, HSE06's gap may be too wide as well as too narrow, and the levels' depths err with it. The edges' error also passes into the formation energies of charged states, and of those with a shallow or localised carrier.", "With two or more holes, this defect may have a lower structure than the search found, since two O atoms can then bond, and not every pair was tried. So the values that this is likeliest to change aren't given, and the others are for the structures that were found."]}, "run_times": {"this_property": ["Our DFT code, r²SCAN single point (14 atoms, 36 k-points): 11 s on 4 vCPUs (Intel Xeon Platinum 8259CL).", "Our DFT code, HSE06 single point with band energies (14 atoms, 3×3×3 k-mesh, bands at 3 k-points): 88 s on 16 vCPUs (Intel Xeon).", "Our DFT code, r²SCAN single point with band energies (14 atoms, 75 k-points, bands at 4 k-points): 16 s on 4 vCPUs (Intel Xeon 6975P-C).", "Our DFT code, r²SCAN DFPT Γ-point phonons, permittivity and Born charges with their ground state (14 atoms, 36 k-points, further k-points of its own for the field's response): 51 s on 4 vCPUs (Intel Xeon 6975P-C).", "pydefect, finite-size charge corrections, 29 runs: 1 to 3 s each on 4 vCPUs, summing to 59 s.", "Our DFT code, r²SCAN single point, 6 runs (56 atoms, 1 k-point): from 24 s (charged cell) to 54 s (spin-polarised) on 4 vCPUs (Intel Xeon), summing to 3.8 min.", "Our DFT code, r²SCAN single point with band energies (14 atoms, 75 k-points, bands at 14 k-points): 30 s on 4 vCPUs (Intel Xeon).", "Its runs, timed or not, include those on the perfect crystal, and any on an element, but not those behind its hull of competing phases."]}}